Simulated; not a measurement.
{"formula": "CsIrTaO6", "space_group": "Imma", "property": "refractive index and optical absorption", "method": {"name": "r²SCAN by independent particles, moved to HSE06's gap, without excitons, local fields, phonons or spin–orbit coupling", "program": "dft", "known_error": "We have no test on magnets, and in our tests on 54 other crystals with direct gaps over 1.2 eV, it missed the refractive index measured below the gap by 3% on average."}, "notes": ["Spin–orbit coupling, which is left out, may change the gap and this spectrum.", "The onsets share the error of HSE06's gap. In our one test on a magnet of a 4d or 5d metal HSE06's gap was about 2 eV wider than the measured one, and in 44 magnetic insulators of 3d metals it missed by 0.7 eV on average.", "The remaining notes are on the crystal's structure and ground state.", "The ground state's band edges weren't searched for again with spin–orbit coupling, so its gap with that may be too wide. The ground state's two gaps alone don't show whether spin–orbit coupling has inverted the bands.", "The magnetic orders were compared without spin–orbit coupling, which is strong on Ir, and can change which is lowest.", "r²SCAN can choose the wrong magnetic order, or give one to a crystal that really has none."], "caution": "Some of these results are doubtful; see the notes after them.", "values": {"refractive_index_at_long_wavelengths": 2.63, "electronic_permittivity": 6.94, "refractive_index_at_589_nm": 2.75, "refractive_index_at_589_nm_by_polarisation": {"along a": 2.92, "along b": 2.61, "along c": 2.77}, "birefringence_at_long_wavelengths": 0.393, "birefringence_at_589_nm": 0.284, "abbe_number": null, "onset_of_direct_absorption_at_1_per_μm_eV": 1.51, "onset_above_band_gap_eV": 0.09, "onset_of_direct_absorption_at_10_per_μm_eV": 1.91, "direct_absorption_at_589_nm_per_μm": 11, "efficiency_of_an_ideal_solar_cell_0.5_μm_thick_by_direct_absorption_percent": 29.5}, "structure": {"cell": {"a": 7.219, "b": 7.378, "c": 10.382}, "sites": [["Cs", "4e", 0, 0.25, 0.6264], ["Ir", "4c", 0.25, 0.25, 0.25], ["Ta", "4a", 0, 0, 0], ["O", "4e", 0, 0.25, 0.3133], ["O", "4e", 0, 0.25, 0.9362], ["O", "16j", 0.1923, 0.067, 0.1268]], "relaxed_in": "r²SCAN", "starting_structure": "a calculated one from the Alexandria database"}, "ground_state": {"method": "r²SCAN", "program": "dft", "energy_above_hull_meV_per_atom": 12, "magnetic_order": "antiferromagnetic"}, "notes_on_the_results": {"notes": ["Every transition is moved up by 1.04 eV, which makes the least direct gap 1.42 eV, as in HSE06. That is also its band gap, to within 0.02 eV.", "The transition across r²SCAN's least direct gap is weak: its Kane energy 2|p|²/m is 0.02 eV, as a mean over polarisations (0.02 along a, 0.00 along b and 0.04 along c). The first transition at that point whose mean Kane energy is 1 eV or more lies 1.63 eV higher.", "Some polarisation reaches 1 per μm at 1.43 eV, and at 1.54 eV all of them do, a spread of 0.12 eV. By axis, it is first reached at 1.50 eV along a, 1.54 eV along b and 1.44 eV along c. In between, the strongest absorption falls back to 1.1 per μm, at 1.53 eV.", "Up to 8 eV, the mean ε₂, smoothed by 0.1 eV, has peaks of 5.2 at 2.0 eV and 11 at 3.2 eV.", "Light of 589 nm lies above the direct gap, so the index there is the real part of a complex one, which we haven't tested and which can change fast with the wavelength. The mean index doesn't rise from 656 nm to 486, where it is 3.48 and 2.60, so it has no Abbe number.", "Sunlight (AM1.5G) offers 32.3 mA/cm² above the band gap of 1.41 eV, of which a film 500 nm thick on a mirror, with no reflection at its front, absorbs 28.8. With only the radiative loss of a perfect absorber with that gap, a film's efficiency would be 29.5%. That is as uncertain as the absorption near the edge.", "The shift exceeds the gap that it corrects, so the strength of the absorption near the edge is uncertain. Where that absorption is strong, the index is uncertain too, even at long wavelengths. In a magnet one shift for all transitions is crude, and those within an ion's own shell, which colour many such crystals, are missing. Its magnetic order, with its orbitals, has less symmetry than the given structure, and so adds to any difference between polarisations. Domains, or warmth, would average that part out. If p, d or f levels of Ir form a band edge, spin–orbit coupling mixes them, which can brighten a weak or forbidden transition, though not one that parity forbids, and can shrink the spread between polarisations.", "The order of its spins splits polarisations that the given structure makes alike, so the spread of the onsets is unsure, and the birefringence may owe something to that order.", "HSE06 can hold up moments and open a false gap in a compound of a 4d or 5d metal that is really a metal, as many ruthenates and molybdates are.", "The remaining notes are on the crystal's structure and ground state.", "In its magnetic order, a distortion shifts atoms by up to 0.05 Å, which is averaged out in the structure that is given.", "Without a U, the gap in r²SCAN of a compound with moments on an open d shell can be several times too narrow."]}, "run_times": {"this_property": ["HSE06 single point with band energies (36 atoms, 15 k-points, bands at 7 k-points, spin-polarised): 2.9 min on 32 vCPUs (Intel Xeon).", "r²SCAN single point with independent-particle optics (36 atoms, 192 k-points, 305 bands, k·p interpolation between the k-points, spin-polarised): 14 min on 16 vCPUs (Intel Xeon).", "r²SCAN single point with independent-particle optics (36 atoms, 192 k-points, 1 k-point for the optics, 82 empty bands, spin-polarised): 8.9 min on 16 vCPUs (Intel Xeon).", "Together these used 7.6 vCPU-hours."]}}